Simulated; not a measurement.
{"formula": "K2AuP", "space_group": "Cmcm", "property": "infrared spectrum", "method": {"name": "r²SCAN+rVV10, from the harmonic vibrations at Γ and the Born charges, with the response to a field in r²SCAN", "program": "dft", "known_error": "In our tests of r²SCAN on 200 measured infrared and Raman lines of 41 crystals, half of the frequencies were within 1.6% and nine in ten within 7%, soft ones worst, but no intensity was compared with a measurement."}, "notes": ["By symmetry, the optical modes are 3Ag + 3B1g + B2g + 2B3g, seen in Raman spectra alone; 3B1u + 4B2u + 3B3u, seen in infrared spectra alone; and 2Au, seen in neither.", "Only a few kinds of bond are examined in naming a mode's motion, so it may also stretch others.", "The lines are at their harmonic, transverse frequencies. Stability away from Γ wasn't calculated. Intensities are areas, averaged over directions and for a mole of the formula as it's written. A relative one has the largest as 100, and is null where symmetry forbids the line. Brackets give the direction of the field that is absorbed. Only the main shares of the kinetic energy are given.", "The values leave out spin–orbit coupling.", "The remaining notes are on the crystal's structure and ground state.", "The gap in r²SCAN+rVV10 is typically 20 to 30% too narrow, by our tests."], "caution": "Some of these results are doubtful; see the notes after them.", "values": {"infrared_active_lines": 10, "strongest_line_cm-1": 256, "its_intensity_km_per_mol": 219, "total_intensity_km_per_mol": 695, "highest_polar_longitudinal_frequency_cm-1": 322, "lines": [{"frequency_cm-1": 49, "symmetry": "Au", "relative_intensity": null, "raman_active": false, "kinetic_energy": "Au 99%"}, {"frequency_cm-1": 59, "symmetry": "B1u (∥ c)", "relative_intensity": 7, "raman_active": false, "kinetic_energy": "Au 66%, K 24%"}, {"frequency_cm-1": 74, "symmetry": "B1g", "relative_intensity": null, "raman_active": true, "kinetic_energy": "K 80%, P 20%"}, {"frequency_cm-1": 75, "symmetry": "B1u (∥ c)", "relative_intensity": 19, "raman_active": false, "kinetic_energy": "K 50%, Au 50%"}, {"frequency_cm-1": 81, "symmetry": "B2u (∥ b)", "relative_intensity": 2, "raman_active": false, "kinetic_energy": "Au 89%"}, {"frequency_cm-1": 86, "symmetry": "B3u (∥ a)", "relative_intensity": 12, "raman_active": false, "kinetic_energy": "K 58%, Au 34%"}, {"frequency_cm-1": 88, "symmetry": "Au", "relative_intensity": null, "raman_active": false, "kinetic_energy": "K 99%"}, {"frequency_cm-1": 89, "symmetry": "B2g", "relative_intensity": null, "raman_active": true, "kinetic_energy": "K 100%"}, {"frequency_cm-1": 106, "symmetry": "Ag", "relative_intensity": null, "raman_active": true, "kinetic_energy": "K 100%"}, {"frequency_cm-1": 106, "symmetry": "B2u (∥ b)", "relative_intensity": 33, "raman_active": false, "kinetic_energy": "K 73%, Au 24%"}, {"frequency_cm-1": 116, "symmetry": "B1g", "relative_intensity": null, "raman_active": true, "kinetic_energy": "K 92%"}, {"frequency_cm-1": 126, "symmetry": "B3u (∥ a)", "relative_intensity": 6, "raman_active": false, "kinetic_energy": "K 98%"}, {"frequency_cm-1": 133, "symmetry": "B3g", "relative_intensity": null, "raman_active": true, "kinetic_energy": "K 100%"}, {"frequency_cm-1": 138, "symmetry": "B2u (∥ b)", "relative_intensity": 4, "raman_active": false, "kinetic_energy": "K 96%"}, {"frequency_cm-1": 155, "symmetry": "Ag", "relative_intensity": null, "raman_active": true, "kinetic_energy": "K 99%"}, {"frequency_cm-1": 176, "symmetry": "B1g", "relative_intensity": null, "raman_active": true, "kinetic_energy": "P 71%, K 29%"}, {"frequency_cm-1": 203, "symmetry": "B3u (∥ a)", "relative_intensity": 41, "raman_active": false, "kinetic_energy": "P 81%, K 18%"}, {"frequency_cm-1": 256, "symmetry": "B1u (∥ c)", "relative_intensity": 100, "raman_active": false, "kinetic_energy": "P 80%, Au 20%", "motion": "stretches Au–P"}, {"frequency_cm-1": 262, "symmetry": "B3g", "relative_intensity": null, "raman_active": true, "kinetic_energy": "P 100%", "motion": "stretches Au–P"}, {"frequency_cm-1": 295, "symmetry": "B2u (∥ b)", "relative_intensity": 94, "raman_active": false, "kinetic_energy": "P 79%, Au 19%", "motion": "stretches Au–P"}, {"frequency_cm-1": 324, "symmetry": "Ag", "relative_intensity": null, "raman_active": true, "kinetic_energy": "P 99%", "motion": "stretches Au–P"}]}, "structure": {"cell": {"a": 9.68, "b": 7.396, "c": 6.086}, "sites": [["K", "8g", 0.1716, 0.3541, 0.25], ["Au", "4a", 0, 0, 0], ["P", "4c", 0, 0.7485, 0.25]], "relaxed_in": "r²SCAN+rVV10", "starting_structure": "a measured one from the Crystallography Open Database"}, "ground_state": {"method": "r²SCAN+rVV10", "program": "dft", "energy_above_hull_meV_per_atom": 0, "magnetic_order": "none"}, "notes_on_the_results": {"notes": ["The second strongest line, at 295 cm⁻¹, is 94% as strong as the strongest, so a small error could make them change places.", "The Born charges, as means over directions and each element's atoms, are 1.10 for K, −0.03 for Au and −2.16 for P. A line's dipole needn't follow from the mean Born charges, since their principal values run from −1.04 to 1.93 for Au and from −2.66 to −1.33 for P."]}, "run_times": {"this_property": ["r²SCAN+rVV10 finite-difference Γ-point phonons with their ground state (8 atoms, 5×5×5 k-mesh): 84 s on 16 vCPUs (Intel Xeon).", "r²SCAN DFPT permittivity and Born charges with their ground state (8 atoms, 5×5×5 k-mesh, further k-points of its own for the field's response): 25 s on 16 vCPUs (AMD EPYC).", "Together these used 29 vCPU-minutes."]}}